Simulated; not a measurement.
{"formula": "Ag2ZnSiO4", "space_group": "Pc", "property": "second-order optical susceptibility", "method": {"name": "r²SCAN perturbation theory to third order, for the electrons at low frequency with the ions held", "program": "The DFT code, with our own scripts for the figures over directions", "known_error": "In our tests on CdTe, ZnGeP₂, GaAs and ZnO, whose gaps in r²SCAN are under 1.5 eV, the largest entries were 1.2, 1.2, 1.35 and 3.2 times those measured with infrared light (ZnO's by Zu et al., arXiv:2304.14532), and a smaller entry was far rougher."}, "notes": ["The response has local fields but no excitons, and keeps r²SCAN's own gap, which is about 1.1 eV on its k-mesh, though a mesh can miss the band edges.", "d is half of χ⁽²⁾, in Voigt's notation with x along a, y along b and z normal to both. Symmetry, and Kleinman's at low frequency, gives the entries that aren't listed, and all change sign in the inverted crystal.", "A powder's d is Kurtz and Perry's root mean square over orientations, which ignores phase matching. The largest d is a size, without its sign.", "r²SCAN can make the gap of an oxide of Zn far too narrow and the electrons' response too large, as in our tests it made ZnO's d₃₃ three times what Zu et al. (arXiv:2304.14532) measured.", "The remaining notes are on the crystal's structure and ground state.", "r²SCAN puts Cu's and Ag's filled d levels too high, so such a compound's gap is typically 0.8 to 1.5 eV too narrow, and can close."], "structure": {"cell": {"a": 5.468, "b": 5.454, "c": 8.779, "beta": 127.53}, "sites": [["Ag", "2a", 0, 0.1992, 0], ["Ag", "2a", 0.2194, 0.2986, 0.7348], ["Zn", "2a", 0.4805, 0.1912, 0.4919], ["Si", "2a", 0.7337, 0.3117, 0.2436], ["O", "2a", 0.0643, 0.2892, 0.2812], ["O", "2a", 0.4735, 0.154, 0.0509], ["O", "2a", 0.6248, 0.4012, 0.7109], ["O", "2a", 0.7683, 0.2069, 0.4305]], "relaxed_in": "r²SCAN", "starting_structure": "a measured one from the Crystallography Open Database"}, "values": {"powder_d_pm_per_V": 9.45, "largest_d_with_pump_and_harmonic_polarised_alike_pm_per_V": 22.2, "light_polarised_for_that_d": "at θ = 87° from z and φ = 180° from x", "d_pm_per_V": {"d11": -22.1, "d13": 6.29, "d12": 3.26, "d33": 1.93, "d31": 1.58, "d32": 1.5}, "refractive_indices_for_light_polarised": {"along b": 2.001, "at θ = 20° from z and φ = 180° from x": 2.013, "at θ = 70° from z and φ = 0° from x": 2.019}, "miller_ratio_pm_per_V": 0.335}, "ground_state": {"method": "r²SCAN", "program": "dft", "energy_above_hull_meV_per_atom": 15, "magnetic_order": "none"}, "notes_on_the_results": {"notes": ["Miller's ratio is the powder's d over the cube of the mean linear susceptibility. The run bounds its own numerical error at 0.54 pm/V in an entry of d."]}, "run_times": {"this_property": ["r²SCAN DFPT Raman tensors and χ⁽²⁾ with their ground state (16 atoms, 75 k-points, 480-point k-mesh for the field's response in a reduced basis): 24 min on 16 vCPUs (AMD EPYC)."]}}